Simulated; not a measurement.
{"formula": "Rb3La3PuO8", "space_group": "R-3m", "property": "relaxed structure and formation energy", "method": {"name": "r²SCAN+U (U = 1 eV on Pu)", "program": "dft", "known_error": "On 18 oxides and halides of Np and Pu in our tests, each left out of the fit of its elements' energies, it missed measured formation enthalpies by 0.04 eV per atom on average, but, partly against estimated enthalpies, it put some halides 0.05 to 0.27 too low."}, "notes": ["A learned potential took the relaxation's first steps, and DFT finished it. No distortion of lower symmetry was looked for, except any that an order of spins or orbitals brings, so the crystal may be unstable against one.", "The values with spin–orbit coupling rest on a further run, with no atom moved and the spins started along c. All the others leave it out.", "The hull is built from a list of measured and predicted phases of these elements, in the same method. Most of those were relaxed by a learned potential and then loosely by DFT, which in a few left the potential's cell as it was.", "The energies of the metals with a U, and of O₂, F₂ and Cl₂, each have a shift that is fitted to measured formation enthalpies.", "The density takes Pu's mass number as 244.", "A label such as O1 counts that element's sites, in the structure's order.", "The formation energy is relative to bcc Rb, double hcp La, Pu's fitted energy and O₂'s fitted energy.", "Our list of phases has no other structure of this formula, so none was compared.", "The moments on plutonium are the spins alone, without the orbital moment, which opposes the spin and is usually as large or larger. The real moments on plutonium, and their order, may be quite different, or they may vanish.", "Plutonium has no stable isotope, so this crystal is radioactive.", "The formation energy isn't corrected for spin–orbit coupling.", "In our tests on NpO₂ and PuO₂, the gap in r²SCAN+U was 0.9 to 1.4 eV too narrow (against the measured gaps in McCleskey et al., J. Appl. Phys. 113, 013515, 2013).", "r²SCAN+U can choose the wrong magnetic order, or give one to a crystal that really has none."], "caution": "Some of these results are doubtful; see the notes after them.", "structure": {"cell": {"a": 7.377, "c": 19.714}, "sites": [["Rb", "9d", 0.5, 0, 0.5], ["La", "9e", 0.5, 0, 0], ["Pu", "3a", 0, 0, 0], ["O", "6c", 0, 0, 0.2735], ["O", "18h", 0.1551, 0.8449, 0.0556]], "relaxed_in": "r²SCAN+U (U = 1 eV on Pu)", "before_relaxation": {"source": "a calculated one from the Alexandria database", "space_group": "R-3m", "cell": {"a": 7.385, "c": 19.933}, "sites": [["Rb", "9d", 0.5, 0, 0.5], ["La", "9e", 0.5, 0, 0], ["Pu", "3a", 0, 0, 0], ["O", "6c", 0, 0, 0.2748], ["O", "18h", 0.154, 0.846, 0.0557]]}}, "values": {"formation_energy_eV_per_atom": -3.015, "energy_above_hull_meV_per_atom": 28, "band_gap_eV": 1.89, "gap_is_direct": false, "least_direct_gap_eV": 2.01, "density_g_per_cm3": 5.6, "volume_Å3_per_atom": 20.65, "magnetic_order": "ferromagnetic", "kind_of_order_is_decided_in_this_method": false, "net_moment_μB_per_formula_unit": 4.0, "band_gap_with_spin_orbit_eV": 1.79, "dimensions_of_bonding": 3, "is_polar": false, "nearest_neighbours_Å": {"Pu–O": 2.27, "La–O": 2.43, "Rb–O": 3.0}, "neighbours": {"Rb": "6 O (2 at 3.00 and 4 at 3.01 Å)", "La": "6 O (2 at 2.43 and 4 at 2.46 Å) [LaO₆ octahedron, angles 74 to 106°]", "Pu": "6 O at 2.27 Å [PuO₆ octahedron, angles 81 to 99°]", "O1": "3 La at 2.43 Å and 3 Rb at 3.00 Å", "O2": "1 Pu at 2.27 Å, 2 La at 2.46 Å and 2 Rb at 3.01 Å"}, "shortest_distances_of_other_pairs_Å": {"Rb–Rb": 3.69, "La–La": 3.69, "La–Pu": 3.69, "Rb–La": 3.92, "Rb–Pu": 3.92}, "lowest_mixture_of_other_formulas": [{"formula": "RbLaO2", "space_group": "R-3m", "share_of_atoms": 0.8, "formation_energy_eV_per_atom": -2.901, "structure_is_from": "the Materials Project"}, {"formula": "PuO2", "space_group": "Fm-3m", "share_of_atoms": 0.2, "formation_energy_eV_per_atom": -3.613, "structure_is_from": "the Materials Project"}], "energy_above_that_mixture_meV_per_atom": 28}, "notes_on_the_results": {"notes": ["Through its 6 O, La shares edges with 4 La and 2 Pu. Through its 6 O, Pu shares edges with 6 La. That count leaves out Rb.", "The magnetic order is undecided, since the lowest states are too close to rank with confidence. The spins lie 7.4 Å or more apart and hardly couple, so they would be paramagnetic at all but the lowest temperatures.", "Occupations of the f shells' natural orbitals, out of 1 for each spin, with U = 1 eV on Pu: Pu, majority 0.99 × 2, 0.98 × 2, 0.20, 0.11 × 2 and minority 0.15, 0.09 × 2, 0.05, 0.04 × 2, 0.00. These 5f orbitals are found without spin–orbit coupling, which would mix them, so the real states are combinations of them.", "The electrons with a U may settle in several states, and this is the lowest that a search found in this cell.", "The band gap is indirect, from Γ to the zone-boundary point k = (0.5, 0, 0.5). Both edges of the gap belong to the majority spin. The least direct gap within one spin lies at the zone-boundary point k = (0.5, 0, 0.5). Here k is in the reciprocal axes of the conventional cell."]}, "run_times": {"relaxation_and_ground_state": ["The learned potential PET-OMat, first guess at the structure, which DFT may not use (15 atoms): 10 s on 4 vCPUs (AMD EPYC).", "r²SCAN+U single point, 10 runs (spin-polarised): from 19 s (15 atoms, 16 k-points, light settings) to 2.2 min (15 atoms, 50 k-points) on 4 vCPUs (Intel Xeon), summing to 10 min.", "r²SCAN+U single point, 3 runs (30 atoms, spin-polarised): from 25 s to 63 s (both of those: 32 k-points, light settings) on 16 vCPUs (Intel Xeon), summing to 2.5 min.", "r²SCAN+U search for the lowest filling of the orbitals, 2 runs (15 atoms, 2×2×2 k-mesh, spin-polarised, light settings): 18 to 68 s each on 4 vCPUs (Intel Xeon).", "r²SCAN+U relaxation (15 atoms, 50 k-points, spin-polarised, 6 steps): 79 s on 16 vCPUs (Intel Xeon).", "r²SCAN+U single point with band energies, 2 runs (15 atoms, 128 k-points, spin-polarised): 25 s (bands at 8 k-points) and 40 s (bands at 32 k-points) on 16 vCPUs (Intel Xeon).", "r²SCAN+U single point with band energies (15 atoms, 25 k-points, bands at 11 k-points, spin-polarised): 40 s on 4 vCPUs (Intel Xeon).", "r²SCAN+U+SOC single point with band energies (15 atoms, 25 k-points, bands at 11 k-points): 54 s on 16 vCPUs (Intel Xeon).", "Together these used 2.4 vCPU-hours."]}}